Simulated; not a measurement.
{"formula": "ScB2", "space_group": "P6/mmm", "property": "relaxed structure and ground state", "method": {"name": "RPBE", "program": "dft", "in_general": "The crystal is relaxed with density functional theory in a plane-wave PAW code, using RPBE, a GGA functional, with spin. DFT starts from a learned potential's guess (PET-MAD or PET-OMat) where that lies near the starting structure, and from the starting structure too where the guess goes far. A few collinear magnetic orders are tried wherever a moment survives, and the relaxation keeps the starting symmetry unless such an order lowers it. All this is at 0 K, for perfectly ordered crystals, without zero-point energy, spin–orbit coupling, a Hubbard U or long-range dispersion forces."}, "structure": {"cell": {"a": 3.162, "c": 3.552}, "sites": [["Sc", "1a", 0, 0, 0], ["B", "2d", "1/3", "2/3", 0.5]], "relaxed_in": "RPBE", "starting_structure": "a measured one from the Crystallography Open Database", "before_relaxation": {"space_group": "P6/mmm", "cell": {"a": 3.15, "c": 3.52}, "sites": [["Sc", "1a", 0, 0, 0], ["B", "2d", "1/3", "2/3", 0.5]]}}, "values": {"volume_Å3_per_atom": 10.25, "density_g_per_cm3": 3.59, "formation_energy_eV_per_atom": -0.813, "band_gap_eV": 0.0, "magnetic_order": "none"}, "measured": ["Measured at an unlisted temperature: a = 3.150 Å and c = 3.520 Å (Inorganic Materials (USSR) 3, 1304, 1967; COD 1510831). The relaxed volume is 1.7% larger."], "notes_on_the_results": {"notes": ["Relaxed ScB₂: space group P6/mmm, 3 atoms in the primitive cell, 10.25 Å³ per atom, 3.59 g/cm³", "Neighbours: Sc has 12 B at 2.55 Å and 8 Sc (6 at 3.16 and 2 at 3.55 Å). B has 3 B at 1.83 Å and 6 Sc at 2.55 Å.", "Formation energy: −0.813 eV per atom, from hcp Sc (space group P6_3/mmc, ferromagnetic in RPBE, unlike the real metal) and α-rhombohedral B (space group R-3m).", "Magnetism: no moments. No lower state came from starting with parallel spins.", "Band gap (RPBE): none, so it is a metal. The density of states at the Fermi level, averaged over about 0.1 eV, is 0.32 per eV per atom."]}, "run_times": {"this_calculation": ["RPBE single point, 4 runs (3 atoms): from 1 s (448 k-points, spin-polarised) to 3 s (1,210 k-points, spin-polarised, light settings) on 4 vCPUs, summing to 7 s.", "RPBE relaxation, 2 runs (3 atoms, 5 steps): 4 s (1,584 k-points) and 10 s (8,379 k-points) on 4 vCPUs (AMD EPYC).", "RPBE single point with band energies (3 atoms, 1,617 k-points, bands at 500 k-points): 2 s on 4 vCPUs (AMD EPYC).", "Together these used 92 vCPU-seconds."]}}